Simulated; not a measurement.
{"material": "amorphous Si₅₉Y₃₅Ge₆ oxide", "family": "silicate glasses and oxynitrides", "design": {"base": "Si", "second": "Y", "second_percent": 35, "third": "Ge", "third_percent": 6, "fourth": null, "fourth_percent": 0, "nitrogen": 0}, "nominal_atomic_percent": {"Ge": 2.12, "O": 64.6, "Si": 20.88, "Y": 12.39}, "method": "One cell of this glass, which learned potentials quenched from the melt and DFT then relaxed. One cell's values scatter about the glass's. Springs kept the hot anions from pairing. So fast a quench leaves more disorder than a real glass has, and the composition may really crystallise or unmix. VASP then calculated the cells in r²SCAN+rVV10 at one k-point, without spin. A cell counts as relaxed if no force is over 0.15 eV/Å. A learned potential proposes how the ions follow a strain or a field, and directions in which it slides are pinned. That can leave one cell's modulus a fifth too high. The moduli are Voigt's averages, an upper bound. Neighbours are counted within 1.32 times the cation's usual distance to its three nearest anions, and their means are over the cations. The mean bond length averages each kind of bond's median. The formation energy is from the elements' crystals and molecules, whose runs had their own cutoff and k-meshes, with no correction. The electrons' responses are plain r²SCAN's. The spectrum is of independent electrons on a finer mesh, with the empty bands raised by HSE06's shift. Tauc's line is fitted where α is 30,000 to 200,000 per cm, and no gap is given where it ends well below the cells' lowest transitions. The index is at 633 nm, from ε∞ in a finite field, with that spectrum's dispersion.", "check_against_measurements": {"summary": "Against measurements on dense films and bulk glasses of oxides and oxynitrides, this method's mean error, and its root-mean-square error in a change, were: density 1% low and 5% (45 cases); Young's modulus 18% low and 21% (29 cases); index 1% high and 3% (34 cases); dielectric constant κ 3% low and 37% (76 cases); Tauc gap 13% low and 23% (31 cases, and 1 with no value). Over amorphous materials of all sorts, they were 1% high and 2% for 50 bond lengths, and 1% high and 13% for 53 coordination numbers. No formation energy or thermal conductivity was compared.", "properties": {"density": {"bar": "met", "least_change_taken_as_resolved": "12%"}, "Young's modulus": {"bar": "missed, with an error in a change of 21% (23% among films), against a bar of 11% and 64% for predicting no change", "least_change_taken_as_resolved": "26%"}, "refractive index": {"bar": "missed, with an error in a change of 4.1% among films, against a bar of 3.5% and 19% for predicting no change", "least_change_taken_as_resolved": "7%"}, "dielectric constant κ": {"bar": "missed, with an error in a change of 37% (45% among films), against a bar of 15% and 90% for predicting no change", "least_change_taken_as_resolved": "57%"}, "Tauc gap": {"bar": "missed, with an error in a change of 23%, against a bar of 9% and 39% for predicting no change", "least_change_taken_as_resolved": "26%"}, "mean bond length": {"bar": "missed, with an error in a change of 2.7% among films, against a bar of 2% and 22% for predicting no change", "least_change_taken_as_resolved": "4%"}, "mean coordination number": {"bar": "missed, with an error in a change of 13% (15% among films), against a bar of 10% and 69% for predicting no change", "least_change_taken_as_resolved": "17%"}}}, "atoms_in_the_cell": {"Ge": 2, "O": 62, "Si": 20, "Y": 12}, "density_g_per_cm3": 3.532, "youngs_modulus_gpa": 73.602, "mean_coordination": 4.765, "mean_bond_length_angstrom": 1.951, "formation_energy_ev_per_atom": -3.182, "static_dielectric_constant": 9.608, "refractive_index": 1.687, "tauc_gap_ev": 6.403, "bulk_modulus_gpa": 54.391, "shear_modulus_gpa": 28.876, "electronic_dielectric_constant": 2.799, "hse06_gap_between_levels_at_gamma_ev": 5.76, "failures": [], "structure_from_the_learned_potential": {"cubic_cell_side_angstrom": 10.957, "positions_angstrom": {"Ge": [[10.72, 4.011, 4.314], [6.068, 6.448, 1.907]], "O": [[5.826, 9.652, 5.107], [10.467, 7.464, 2.357], [0.177, 10.413, 0.832], [6.198, 4.748, 2.213], [8.12, 3.04, 2.42], [4.823, 4.522, 9.676], [8.334, 0.318, 0.514], [1.216, 1.714, 6.736], [10.616, 0.887, 8.847], [4.782, 0.354, 8.405], [9.949, 5.112, 3.13], [0.272, 10.115, 6.99], [10.47, 1.902, 1.934], [3.501, 5.582, 1.662], [6.219, 8.931, 7.462], [9.914, 7.961, 5.766], [7.574, 7.225, 2.181], [7.608, 4.825, 4.538], [4.931, 7.138, 3.046], [1.293, 3.317, 3.998], [10.428, 5.036, 5.696], [2.7, 2.842, 8.592], [9.144, 5.639, 7.842], [3.611, 8.873, 8.904], [3.283, 10.181, 6.541], [3.682, 5.284, 4.386], [6.67, 2.145, 10.278], [5.619, 6.727, 0.179], [3.723, 2.78, 5.102], [6.866, 7.13, 5.638], [0.274, 3.916, 8.024], [0.75, 6.466, 7.685], [9.9, 5.62, 0.386], [9.263, 3.082, 10.064], [4.912, 4.461, 6.662], [4.498, 0.731, 4.133], [6.073, 2.788, 3.882], [8.4, 9.08, 3.715], [1.676, 0.405, 2.587], [2.222, 4.289, 6.413], [10.576, 8.242, 9.614], [3.364, 9.493, 4.077], [7.716, 0.053, 8.999], [4.241, 7.788, 5.97], [1.035, 5.202, 1.627], [5.811, 1.77, 6.32], [9.715, 2.563, 4.398], [6.511, 6.504, 8.763], [7.173, 3.476, 8.229], [5.956, 10.488, 10.9], [1.579, 8.377, 5.636], [7.345, 4.802, 10.488], [5.555, 9.854, 2.462], [7.921, 8.58, 10.539], [2.088, 0.0, 8.657], [1.993, 7.607, 0.612], [1.936, 5.462, 10.213], [1.361, 1.916, 0.277], [2.249, 7.239, 3.302], [8.628, 10.807, 5.819], [8.693, 0.489, 3.235], [10.791, 10.037, 4.424]], "Si": [[5.827, 8.265, 6.043], [4.882, 10.114, 3.831], [3.094, 8.873, 5.582], [10.546, 5.938, 1.821], [10.652, 5.36, 7.296], [7.102, 0.559, 10.44], [0.724, 0.922, 1.337], [0.098, 9.041, 5.789], [7.746, 3.352, 9.765], [2.204, 5.98, 0.761], [3.515, 6.315, 3.15], [3.513, 10.345, 8.195], [1.656, 3.203, 7.479], [0.77, 0.463, 7.83], [9.222, 1.99, 2.936], [5.161, 2.014, 4.899], [3.657, 4.355, 5.667], [7.063, 3.924, 3.302], [9.104, 10.347, 4.388], [5.961, 5.549, 9.983]], "Y": [[4.896, 2.749, 8.468], [2.019, 1.403, 4.448], [1.237, 8.877, 2.317], [7.514, 9.523, 1.685], [6.905, 0.033, 7.023], [8.917, 6.8, 9.809], [9.733, 10.226, 10.019], [8.73, 6.966, 4.185], [5.869, 8.707, 9.622], [7.076, 5.174, 6.805], [0.343, 3.62, 10.462], [1.628, 7.56, 9.275]]}}, "structure_relaxed_by_dft": {"cubic_cell_side_angstrom": 10.915, "positions_angstrom": {"Ge": [[10.699, 4.065, 4.159], [6.072, 6.429, 1.921]], "O": [[5.817, 9.604, 5.123], [10.413, 7.48, 2.397], [0.202, 10.326, 0.774], [6.188, 4.72, 2.188], [8.099, 2.975, 2.391], [4.748, 4.505, 9.72], [8.359, 0.313, 0.538], [1.237, 1.679, 6.637], [10.736, 1.116, 8.913], [4.784, 0.4, 8.408], [9.779, 5.097, 3.022], [0.194, 10.11, 7.145], [10.478, 1.859, 1.839], [3.43, 5.481, 1.665], [6.25, 8.933, 7.485], [9.86, 7.973, 5.879], [7.567, 7.2, 2.245], [7.548, 4.731, 4.539], [4.869, 7.13, 2.978], [1.338, 3.392, 3.89], [10.401, 5.161, 5.508], [2.488, 2.901, 8.57], [9.011, 5.592, 7.664], [3.622, 8.845, 8.892], [3.322, 10.162, 6.534], [3.776, 5.265, 4.365], [6.656, 2.16, 10.351], [5.605, 6.723, 0.198], [3.676, 2.761, 5.049], [6.845, 7.081, 5.657], [0.118, 3.841, 7.755], [0.668, 6.382, 7.691], [9.784, 5.793, 0.322], [9.237, 3.113, 10.013], [4.811, 4.402, 6.706], [4.436, 0.681, 4.117], [6.019, 2.714, 3.795], [8.414, 9.039, 3.793], [1.663, 0.306, 2.59], [2.167, 4.303, 6.308], [10.58, 8.269, 9.502], [3.382, 9.37, 4.081], [7.756, 0.163, 8.985], [4.247, 7.745, 6.039], [0.936, 5.21, 1.649], [5.749, 1.788, 6.275], [9.792, 2.543, 4.307], [6.411, 6.467, 8.705], [7.062, 3.419, 8.238], [5.967, 10.442, 10.862], [1.581, 8.381, 5.775], [7.306, 4.808, 10.441], [5.62, 9.802, 2.48], [7.949, 8.564, 10.473], [2.134, 0.044, 8.646], [1.987, 7.512, 0.595], [1.856, 5.342, 10.164], [1.537, 1.812, 0.295], [2.204, 7.156, 3.363], [8.583, 10.866, 5.833], [8.746, 0.452, 3.212], [10.785, 10.056, 4.554]], "Si": [[5.834, 8.237, 6.081], [4.882, 10.036, 3.825], [3.107, 8.827, 5.611], [10.416, 5.978, 1.763], [10.527, 5.344, 7.145], [7.107, 0.578, 10.446], [0.783, 0.85, 1.306], [0.094, 9.045, 5.906], [7.703, 3.345, 9.759], [2.134, 5.866, 0.752], [3.482, 6.262, 3.124], [3.541, 10.315, 8.183], [1.563, 3.211, 7.326], [0.822, 0.529, 7.84], [9.243, 1.955, 2.864], [5.106, 1.976, 4.842], [3.631, 4.327, 5.622], [7.033, 3.86, 3.268], [9.1, 10.331, 4.441], [5.913, 5.534, 9.96]], "Y": [[4.788, 2.76, 8.498], [1.943, 1.433, 4.367], [1.263, 8.797, 2.305], [7.593, 9.466, 1.724], [6.87, 0.113, 7.045], [8.917, 6.821, 9.627], [9.731, 10.221, 9.921], [8.731, 6.922, 4.262], [5.848, 8.648, 9.637], [6.976, 5.088, 6.757], [0.461, 3.307, 10.158], [1.631, 7.486, 9.23]]}}, "run_times": ["melt and quench on the learned potential PET-MAD-S 1.6 (with VASP's single points, to correct its pressure), 6 runs (96 to 99 atoms): 5,118 to 7,444 s each on 4 vCPUs (AMD EPYC, Intel Xeon).", "r²SCAN+rVV10 relaxation in VASP, 6 runs (96 to 99 atoms): 394 to 1,539 s each on 16 vCPUs (AMD EPYC, Intel Xeon).", "r²SCAN response to a field in VASP, 4 runs (96 to 99 atoms): 1,271 to 2,756 s each on 16 vCPUs (AMD EPYC).", "r²SCAN+rVV10 force constants in VASP, 4 runs (96 to 99 atoms): 639 to 1,496 s each on 16 vCPUs (AMD EPYC, Intel Xeon).", "r²SCAN+rVV10 elastic constants in VASP, 6 runs (96 to 99 atoms): 1,523 to 2,320 s each on 16 vCPUs (AMD EPYC, Intel Xeon).", "HSE06 levels in VASP, 4 runs (96 to 99 atoms): 137 to 245 s each on 16 vCPUs (AMD EPYC, Intel Xeon).", "r²SCAN optical spectrum in VASP, 4 runs (96 to 99 atoms): 678 to 1,116 s each on 16 vCPUs (AMD EPYC)."]}